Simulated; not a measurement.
{"formula": "Ti12CuIn3", "space_group": "P4/mmm", "property": "relaxed structure and formation energy", "method": {"name": "r²SCAN", "program": "dft", "known_error": "On alloys and other crystals with few anions or none in our tests, it missed measured formation enthalpies by 0.05 eV per atom and volumes by 1.5% on average. Its competing phases and elements may have used any of our builds. Put on one zero, their energies agreed within 0.13 meV per atom in nine of ten, but about one magnetic run in fifty ended in another state."}, "notes": ["A learned potential took the relaxation's first steps, and DFT finished it. No distortion of lower symmetry was looked for, except any that an order of spins or orbitals brings, so the crystal may be unstable against one.", "The hull is built from a list of measured and predicted phases of these elements, in the same method. Most of those were relaxed by a learned potential and then loosely by DFT, which in a few left the potential's cell as it was.", "In our tests the cohesive energies of 22 transition metals missed by 0.4 eV per atom on average, and a compound carries its elements' errors in proportion.", "The states at the Fermi level are averaged over about 0.1 eV.", "A label such as Ti1 counts that element's sites, in the structure's order.", "The formation energy is relative to ω-Ti (lower in r²SCAN than its usual form), fcc Cu and tetragonal In.", "Our list of phases has no other structure of this formula, so none was compared.", "r²SCAN can give a metal moments that are too large, or that the real one lacks, and can choose the wrong order."], "caution": "Some of these results are doubtful; see the notes after them.", "values": {"formation_energy_eV_per_atom": -0.129, "energy_above_hull_meV_per_atom": 41, "cohesive_energy_eV_per_atom": 4.33, "band_gap_eV": 0.0, "states_at_fermi_level_per_eV_per_atom": 0.7, "unenhanced_sommerfeld_coefficient_mJ_per_K2_per_mol_of_atoms": 1.65, "density_g_per_cm3": 5.73, "volume_Å3_per_atom": 17.78, "magnetic_order": "ferrimagnetic", "kind_of_order_is_decided_in_this_method": false, "net_moment_μB_per_formula_unit": 2.62, "dimensions_of_bonding": 3, "is_polar": false, "nearest_neighbours_Å": {"Ti–Cu": 2.77, "Ti–Ti": 2.77, "Ti–In": 2.95}, "neighbours": {"Ti1": "8 Ti at 2.77 Å and 4 Cu at 2.95 Å [cuboctahedron]", "Ti2": "4 In at 2.95 Å and 8 Ti at 2.99 Å [cuboctahedron]", "Ti3 and Ti5": "8 Ti at 2.93 to 2.99 Å and 4 In at 2.95 to 2.99 Å [cuboctahedron]", "Ti4": "8 Ti (2 at 2.77, 2 at 2.93 and 4 at 2.95 Å), 2 Cu at 2.77 Å and 2 In at 2.96 Å [cuboctahedron]", "Cu": "12 Ti (8 at 2.77 and 4 at 2.95 Å) [cuboctahedron]", "In1 and In2": "12 Ti at 2.95 to 2.99 Å [cuboctahedron]"}, "shortest_distances_of_other_pairs_Å": {"Cu–In": 3.93}, "lowest_mixture_of_other_formulas": [{"formula": "Ti3In", "space_group": "I4/mmm", "share_of_atoms": 0.75, "formation_energy_eV_per_atom": -0.197, "structure_is_from": "the Materials Project"}, {"formula": "Ti2Cu", "space_group": "I4/mmm", "share_of_atoms": 0.188, "formation_energy_eV_per_atom": -0.117, "structure_is_from": "the Materials Project"}, {"formula": "Ti", "share_of_atoms": 0.062}], "energy_above_that_mixture_meV_per_atom": 41}, "structure": {"cell": {"a": 4.168, "c": 16.377}, "sites": [["Ti", "1a", 0, 0, 0], ["Ti", "1b", 0, 0, 0.5], ["Ti", "2g", 0, 0, 0.2375], ["Ti", "4i", 0, 0.5, 0.1115], ["Ti", "4i", 0, 0.5, 0.3688], ["Cu", "1c", 0.5, 0.5, 0], ["In", "1d", 0.5, 0.5, 0.5], ["In", "2h", 0.5, 0.5, 0.2401]], "relaxed_in": "r²SCAN", "before_relaxation": {"source": "a calculated one from the Alexandria database", "space_group": "P4/mmm", "cell": {"a": 4.133, "c": 16.369}, "sites": [["Ti", "1a", 0, 0, 0], ["Ti", "1b", 0, 0, 0.5], ["Ti", "2g", 0, 0, 0.2426], ["Ti", "4i", 0, 0.5, 0.1149], ["Ti", "4i", 0, 0.5, 0.3721], ["Cu", "1c", 0.5, 0.5, 0], ["In", "1d", 0.5, 0.5, 0.5], ["In", "2h", 0.5, 0.5, 0.243]]}}, "notes_on_the_results": {"notes": ["The magnetic order is undecided, since the runs disagree on how the lowest states rank."]}, "run_times": {"relaxation_and_ground_state": ["The learned potential PET-MAD, first guess at the structure, which DFT may not use (16 atoms): 11 s on 4 vCPUs (AMD EPYC).", "r²SCAN single point, 42 runs (16 atoms): from 14 s (32 k-points, spin-polarised) to 6.0 min (144 k-points, spin-polarised, light settings) on 4 vCPUs, summing to 90 min.", "r²SCAN single point, 40 runs (spin-polarised): from 18 s (16 atoms, 144 k-points, light settings) to 7.6 min (32 atoms, 72 k-points, light settings) on 16 vCPUs, summing to 53 min.", "r²SCAN relaxation, 4 runs (16 atoms, 243 k-points, spin-polarised): from 4.8 min (6 steps) to 5.5 min (2 steps) on 16 vCPUs, summing to 21 min.", "r²SCAN relaxation (32 atoms, 80 k-points, spin-polarised, 6 steps): 49 min on 32 vCPUs (AMD EPYC).", "r²SCAN single point, 9 runs (spin-polarised, light settings): from 76 s to 7.3 min (both of those: 16 atoms, 144 k-points) on 16 vCPUs (AMD EPYC), summing to 30 min.", "r²SCAN single point, 2 runs (32 atoms, 396 k-points, spin-polarised): 29 to 84 min each on 32 vCPUs (Intel Xeon).", "r²SCAN single point, 2 runs (16 atoms, 144 k-points, spin-polarised, light settings): 1.8 to 3.2 min each on 4 vCPUs (Intel Xeon).", "r²SCAN relaxation, 7 runs (spin-polarised): from 32 s (16 atoms, 243 k-points, 6 steps) to 9.9 min (32 atoms, 384 k-points, 2 steps) on 16 vCPUs, summing to 23 min.", "r²SCAN single point, with its SCF unconverged, 2 runs (16 atoms, 144 k-points, spin-polarised, light settings): 7.8 to 15 min each on 4 vCPUs (Intel Xeon).", "r²SCAN relaxation, with its SCF unconverged, 2 runs (16 atoms, 243 k-points, spin-polarised): 71 s to 1.9 min each on 16 vCPUs (AMD EPYC).", "r²SCAN single point with band energies (16 atoms, 726 k-points, bands at 102 k-points, spin-polarised): 70 s on 16 vCPUs (AMD EPYC).", "Together these used 129 vCPU-hours."]}}